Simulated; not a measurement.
{"material": "amorphous Hf₀.₇Ge₀.₃O₁.₄₅N₀.₃₆ on 4H-SiC", "family": "amorphous insulators on GaN and silicon carbide", "design": {"channel": "4H-SiC", "host": "Hf", "guest": "Ge", "share": 0.3, "nitrogen": 0.2}, "what": "one periodic stack of amorphous Hf₀.₇Ge₀.₃O₁.₄₅N₀.₃₆ and 4H-SiC(0001), with two interfaces", "formula": "Hf26C120Ge11H24N16O62Si120", "method": "Quenched from the melt with the learned potential PET-MAD, and partly relaxed in r²SCAN with the channel's inner planes held. The barriers use this stack's line-up, HSE06 edges for the channel, and dielectric-dependent PBE0 edges for the vibrating glass. The channel is two mirrored halves, whose backs are capped with hydrogen and face each other across a gap.", "check_against_measurements": {"summary": "Barriers for holes were compared with 18 photoemission values from three groups, mostly of simple oxides on GaN. A change of insulator within one group's values was 0.63 eV off, against 1.03 eV for predicting no change, but among the metal oxides alone it was hardly better than predicting no change. Barriers for electrons failed the same check (1.6 eV off, no better than no change), and oxynitrides, the interface's own dipole and the other properties are unchecked.", "properties": {"barrier for holes": {"bar": "missed, with an error in a change of 0.63 eV, where 0.5 was allowed and predicting no change gives 1.03", "least_change_taken_as_resolved": "0.65 eV"}}, "failed": {"barrier for electrons": "an error in a change of 1.63 eV, against a bar of 0.50 and 1.60 for predicting no change"}}, "known_limit": "Against 12 measured cases on GaN and SiC, ten of this method's conduction edges were within about 0.8 eV, as often high as low. MgO's was about 3 eV too low, and that of an oxide of Al and Ti 1.5 eV too high. So a change in the barrier for electrons between insulators was no better than predicting none.", "caveats": ["By our own rule, a cell is partly crystallised if its cations' strongest Bragg peak is over half a perfect crystal's. Glassy ones have 0.15 to 0.4 of it, and some lie between.", "The hybrid's gaps of these glasses can miss those of real films by about 2 eV either way. Silica's is 9.9 eV against a measured 8.9 (Afanas'ev and Stesmans, 2000), and MgO's barriers on GaN are 2.3 eV for holes and 0.1 for electrons, against a measured 1.2 and 2.8 (Supardan and colleagues, 2019)."], "against_photoemission": "This very pair wasn't compared. In the check's HfO₂ on 4H-SiC, the insulator's conduction edge over the channel's valence edge is 0.23 eV above one group's measured value, and the barrier for holes is 0.57 eV above one group's measured value. Nitrogen moves the valence edge, and this design may miss by another amount.", "quench_ps": 13.8, "partly_crystallised": false, "strongest_bragg_peak_of_the_cations": 0.239, "barriers_ev": {"electrons": 0.326, "holes": 1.428}, "r2scan_gap_at_one_k_point_ev": 2.115, "largest_force_left_ev_angstrom": 1.004, "structure_from_learned_potential": {"lattice_angstrom": [[9.228, 5.328, 0.0], [-9.228, 5.328, 0.0], [0.0, 0.0, 46.38]], "sites_fractional": [["Si", 0.997, 0.5045, 0.5929], ["Si", 0.1613, 0.835, 0.5894], ["Si", 0.9984, 0.0038, 0.5919], ["Si", 0.1682, 0.3378, 0.5931], ["Si", 0.3317, 0.6702, 0.5902], ["Si", 0.335, 0.1681, 0.5946], ["Si", 0.4977, 0.5048, 0.5932], ["Si", 0.6713, 0.8338, 0.5909], ["Si", 0.4997, 0.0025, 0.5902], ["Si", 0.665, 0.3324, 0.5912], ["Si", 0.8308, 0.6662, 0.59], ["Si", 0.8313, 0.1694, 0.5903], ["C", 0.1641, 0.6685, 0.5772], ["C", 0.3321, 0.0022, 0.5775], ["C", 0.1677, 0.1699, 0.5795], ["C", 0.3316, 0.5019, 0.5777], ["C", 0.5022, 0.8355, 0.5779], ["C", 0.4982, 0.336, 0.5789], ["C", 0.6637, 0.6654, 0.577], ["C", 0.8342, 0.0031, 0.5771], ["C", 0.6649, 0.1678, 0.5763], ["C", 0.8314, 0.499, 0.5771], ["C", 0.9964, 0.8371, 0.5767], ["C", 0.0019, 0.3379, 0.5789], ["Si", 0.1658, 0.6665, 0.5367], ["Si", 0.3333, 0.0011, 0.5369], ["Si", 0.1672, 0.1674, 0.5377], ["Si", 0.3329, 0.4997, 0.537], ["Si", 0.5006, 0.8337, 0.5369], ["Si", 0.4994, 0.3339, 0.5377], ["Si", 0.6655, 0.6657, 0.5367], ["Si", 0.8336, 0.0003, 0.5367], ["Si", 0.6662, 0.1669, 0.5363], ["Si", 0.8329, 0.4994, 0.5368], ["Si", 0.9992, 0.8344, 0.5365], ["Si", 0.0009, 0.3347, 0.5375], ["C", 0.1667, 0.5, 0.5231], ["C", 0.3333, 0.8333, 0.5231], ["C", 0.1667, 1.0, 0.5231], ["C", 0.3333, 0.3333, 0.5231], ["C", 0.5, 0.6667, 0.5231], ["C", 0.5, 0.1667, 0.5231], ["C", 0.6667, 0.5, 0.5231], ["C", 0.8333, 0.8333, 0.5231], ["C", 0.6667, 1.0, 0.5231], ["C", 0.8333, 0.3333, 0.5231], ["C", 0.0, 0.6667, 0.5231], ["C", 0.0, 0.1667, 0.5231], ["Si", 0.1667, 0.5, 0.4823], ["Si", 0.3333, 0.8333, 0.4823], ["Si", 0.1667, 1.0, 0.4823], ["Si", 0.3333, 0.3333, 0.4823], ["Si", 0.5, 0.6667, 0.4823], ["Si", 0.5, 0.1667, 0.4823], ["Si", 0.6667, 0.5, 0.4823], ["Si", 0.8333, 0.8333, 0.4823], ["Si", 0.6667, 1.0, 0.4823], ["Si", 0.8333, 0.3333, 0.4823], ["Si", 0.0, 0.6667, 0.4823], ["Si", 0.0, 0.1667, 0.4823], ["C", 0.1667, 0.6667, 0.4687], ["C", 0.3333, 0.0, 0.4687], ["C", 0.1667, 0.1667, 0.4687], ["C", 0.3333, 0.5, 0.4687], ["C", 0.5, 0.8333, 0.4687], ["C", 0.5, 0.3333, 0.4687], ["C", 0.6667, 0.6667, 0.4687], ["C", 0.8333, 0.0, 0.4687], ["C", 0.6667, 0.1667, 0.4687], ["C", 0.8333, 0.5, 0.4687], ["C", 0.0, 0.8333, 0.4687], ["C", 0.0, 0.3333, 0.4687], ["Si", 0.1667, 0.6667, 0.428], ["Si", 0.3333, 0.0, 0.428], ["Si", 0.1667, 0.1667, 0.428], ["Si", 0.3333, 0.5, 0.428], ["Si", 0.5, 0.8333, 0.428], ["Si", 0.5, 0.3333, 0.428], ["Si", 0.6667, 0.6667, 0.428], ["Si", 0.8333, 0.0, 0.428], ["Si", 0.6667, 0.1667, 0.428], ["Si", 0.8333, 0.5, 0.428], ["Si", 0.0, 0.8333, 0.428], ["Si", 0.0, 0.3333, 0.428], ["C", 1.0, 0.5, 0.4145], ["C", 0.1667, 0.8333, 0.4145], ["C", 0.0, 0.0, 0.4145], ["C", 0.1667, 0.3333, 0.4145], ["C", 0.3333, 0.6667, 0.4145], ["C", 0.3333, 0.1667, 0.4145], ["C", 0.5, 0.5, 0.4145], ["C", 0.6667, 0.8333, 0.4145], ["C", 0.5, 1.0, 0.4145], ["C", 0.6667, 0.3333, 0.4145], ["C", 0.8333, 0.6667, 0.4145], ["C", 0.8333, 0.1667, 0.4145], ["Si", 1.0, 0.5, 0.3737], ["Si", 0.1667, 0.8333, 0.3737], ["Si", 0.0, 0.0, 0.3737], ["Si", 0.1667, 0.3333, 0.3737], ["Si", 0.3333, 0.6667, 0.3737], ["Si", 0.3333, 0.1667, 0.3737], ["Si", 0.5, 0.5, 0.3737], ["Si", 0.6667, 0.8333, 0.3737], ["Si", 0.5, 1.0, 0.3737], ["Si", 0.6667, 0.3333, 0.3737], ["Si", 0.8333, 0.6667, 0.3737], ["Si", 0.8333, 0.1667, 0.3737], ["C", 0.1667, 0.6667, 0.3601], ["C", 0.3333, 0.0, 0.3601], ["C", 0.1667, 0.1667, 0.3601], ["C", 0.3333, 0.5, 0.3601], ["C", 0.5, 0.8333, 0.3601], ["C", 0.5, 0.3333, 0.3601], ["C", 0.6667, 0.6667, 0.3601], ["C", 0.8333, 0.0, 0.3601], ["C", 0.6667, 0.1667, 0.3601], ["C", 0.8333, 0.5, 0.3601], ["C", 0.0, 0.8333, 0.3601], ["C", 0.0, 0.3333, 0.3601], ["H", 0.1667, 0.6667, 0.337], ["H", 0.3333, 0.0, 0.337], ["H", 0.1667, 0.1667, 0.337], ["H", 0.3333, 0.5, 0.337], ["H", 0.5, 0.8333, 0.337], ["H", 0.5, 0.3333, 0.337], ["H", 0.6667, 0.6667, 0.337], ["H", 0.8333, 0.0, 0.337], ["H", 0.6667, 0.1667, 0.337], ["H", 0.8333, 0.5, 0.337], ["H", 0.0, 0.8333, 0.337], ["H", 0.0, 0.3333, 0.337], ["Si", 0.9985, 0.5021, 0.0001], ["Si", 0.1658, 0.8378, 0.9997], ["Si", 0.9953, 0.005, 0.9976], ["Si", 0.1626, 0.3325, 0.001], ["Si", 0.3289, 0.6659, 0.9996], ["Si", 0.3323, 0.1667, 0.9995], ["Si", 0.4961, 0.5016, 0.0012], ["Si", 0.6644, 0.8361, 0.0005], ["Si", 0.4981, 0.0006, 0.0002], ["Si", 0.6673, 0.3362, 0.9996], ["Si", 0.8318, 0.6699, 0.9994], ["Si", 0.8308, 0.1708, 0.0011], ["C", 0.1645, 0.6697, 0.013], ["C", 0.3319, 0.0009, 0.014], ["C", 0.1645, 0.166, 0.013], ["C", 0.3306, 0.5003, 0.0143], ["C", 0.4973, 0.833, 0.0133], ["C", 0.4994, 0.3356, 0.0128], ["C", 0.6649, 0.6683, 0.0132], ["C", 0.8306, 0.0023, 0.0137], ["C", 0.6632, 0.1687, 0.0141], ["C", 0.8322, 0.504, 0.0135], ["C", 0.9975, 0.8369, 0.0125], ["C", 0.9986, 0.336, 0.0144], ["Si", 0.1663, 0.6673, 0.054], ["Si", 0.3329, 0.0, 0.0543], ["Si", 0.1659, 0.1658, 0.0538], ["Si", 0.3329, 0.5, 0.0546], ["Si", 0.4996, 0.8334, 0.0541], ["Si", 0.4999, 0.3334, 0.054], ["Si", 0.6666, 0.667, 0.0543], ["Si", 0.8332, 0.0004, 0.0542], ["Si", 0.6659, 0.167, 0.0544], ["Si", 0.8333, 0.5009, 0.0541], ["Si", 0.9996, 0.8341, 0.0537], ["Si", 0.9999, 0.3339, 0.0546], ["C", 0.1667, 0.5, 0.0677], ["C", 0.3333, 0.8333, 0.0677], ["C", 0.1667, 1.0, 0.0677], ["C", 0.3333, 0.3333, 0.0677], ["C", 0.5, 0.6667, 0.0677], ["C", 0.5, 0.1667, 0.0677], ["C", 0.6667, 0.5, 0.0677], ["C", 0.8333, 0.8333, 0.0677], ["C", 0.6667, 1.0, 0.0677], ["C", 0.8333, 0.3333, 0.0677], ["C", 0.0, 0.6667, 0.0677], ["C", 0.0, 0.1667, 0.0677], ["Si", 0.1667, 0.5, 0.1086], ["Si", 0.3333, 0.8333, 0.1086], ["Si", 0.1667, 1.0, 0.1086], ["Si", 0.3333, 0.3333, 0.1086], ["Si", 0.5, 0.6667, 0.1086], ["Si", 0.5, 0.1667, 0.1086], ["Si", 0.6667, 0.5, 0.1086], ["Si", 0.8333, 0.8333, 0.1086], ["Si", 0.6667, 1.0, 0.1086], ["Si", 0.8333, 0.3333, 0.1086], ["Si", 0.0, 0.6667, 0.1086], ["Si", 0.0, 0.1667, 0.1086], ["C", 0.1667, 0.6667, 0.1222], ["C", 0.3333, 0.0, 0.1222], ["C", 0.1667, 0.1667, 0.1222], ["C", 0.3333, 0.5, 0.1222], ["C", 0.5, 0.8333, 0.1222], ["C", 0.5, 0.3333, 0.1222], ["C", 0.6667, 0.6667, 0.1222], ["C", 0.8333, 0.0, 0.1222], ["C", 0.6667, 0.1667, 0.1222], ["C", 0.8333, 0.5, 0.1222], ["C", 0.0, 0.8333, 0.1222], ["C", 0.0, 0.3333, 0.1222], ["Si", 0.1667, 0.6667, 0.1629], ["Si", 0.3333, 0.0, 0.1629], ["Si", 0.1667, 0.1667, 0.1629], ["Si", 0.3333, 0.5, 0.1629], ["Si", 0.5, 0.8333, 0.1629], ["Si", 0.5, 0.3333, 0.1629], ["Si", 0.6667, 0.6667, 0.1629], ["Si", 0.8333, 0.0, 0.1629], ["Si", 0.6667, 0.1667, 0.1629], ["Si", 0.8333, 0.5, 0.1629], ["Si", 0.0, 0.8333, 0.1629], ["Si", 0.0, 0.3333, 0.1629], ["C", 1.0, 0.5, 0.1763], ["C", 0.1667, 0.8333, 0.1763], ["C", 0.0, 0.0, 0.1763], ["C", 0.1667, 0.3333, 0.1763], ["C", 0.3333, 0.6667, 0.1763], ["C", 0.3333, 0.1667, 0.1763], ["C", 0.5, 0.5, 0.1763], ["C", 0.6667, 0.8333, 0.1763], ["C", 0.5, 1.0, 0.1763], ["C", 0.6667, 0.3333, 0.1763], ["C", 0.8333, 0.6667, 0.1763], ["C", 0.8333, 0.1667, 0.1763], ["Si", 1.0, 0.5, 0.2171], ["Si", 0.1667, 0.8333, 0.2171], ["Si", 0.0, 0.0, 0.2171], ["Si", 0.1667, 0.3333, 0.2171], ["Si", 0.3333, 0.6667, 0.2171], ["Si", 0.3333, 0.1667, 0.2171], ["Si", 0.5, 0.5, 0.2171], ["Si", 0.6667, 0.8333, 0.2171], ["Si", 0.5, 1.0, 0.2171], ["Si", 0.6667, 0.3333, 0.2171], ["Si", 0.8333, 0.6667, 0.2171], ["Si", 0.8333, 0.1667, 0.2171], ["C", 0.1667, 0.6667, 0.2307], ["C", 0.3333, 0.0, 0.2307], ["C", 0.1667, 0.1667, 0.2307], ["C", 0.3333, 0.5, 0.2307], ["C", 0.5, 0.8333, 0.2307], ["C", 0.5, 0.3333, 0.2307], ["C", 0.6667, 0.6667, 0.2307], ["C", 0.8333, 0.0, 0.2307], ["C", 0.6667, 0.1667, 0.2307], ["C", 0.8333, 0.5, 0.2307], ["C", 0.0, 0.8333, 0.2307], ["C", 0.0, 0.3333, 0.2307], ["H", 0.1667, 0.6667, 0.2538], ["H", 0.3333, 0.0, 0.2538], ["H", 0.1667, 0.1667, 0.2538], ["H", 0.3333, 0.5, 0.2538], ["H", 0.5, 0.8333, 0.2538], ["H", 0.5, 0.3333, 0.2538], ["H", 0.6667, 0.6667, 0.2538], ["H", 0.8333, 0.0, 0.2538], ["H", 0.6667, 0.1667, 0.2538], ["H", 0.8333, 0.5, 0.2538], ["H", 0.0, 0.8333, 0.2538], ["H", 0.0, 0.3333, 0.2538], ["N", 0.9885, 0.7461, 0.8991], ["Hf", 0.4076, 0.291, 0.7489], ["Hf", 0.1879, 0.1839, 0.6621], ["N", 0.6556, 0.8861, 0.81], ["O", 0.3507, 0.6485, 0.8005], ["Hf", 0.5193, 0.6946, 0.8295], ["O", 0.8367, 0.2571, 0.6868], ["N", 0.9762, 0.0316, 0.7906], ["O", 0.2372, 0.5708, 0.7425], ["O", 0.3538, 0.3829, 0.9107], ["Hf", 0.3079, 0.9603, 0.6528], ["O", 0.367, 0.337, 0.6799], ["Hf", 0.8569, 0.0494, 0.8259], ["O", 0.0972, 0.7944, 0.7287], ["O", 0.4909, 0.9958, 0.9652], ["O", 0.3554, 0.8392, 0.7265], ["N", 0.8537, 0.3314, 0.9105], ["O", 0.3281, 0.6666, 0.6254], ["Hf", 0.4961, 0.8165, 0.8909], ["N", 0.6819, 0.0427, 0.727], ["N", 0.8363, 0.8471, 0.7357], ["O", 0.3334, 0.8613, 0.9054], ["O", 0.9067, 0.816, 0.6716], ["O", 0.3682, 0.2494, 0.8545], ["N", 0.0234, 0.1101, 0.6925], ["Hf", 0.0177, 0.9185, 0.7086], ["O", 0.7965, 0.3581, 0.7463], ["Hf", 0.1932, 0.6495, 0.7049], ["O", 0.4937, 0.5119, 0.9647], ["O", 0.8311, 0.1691, 0.8546], ["Ge", 0.5909, 0.022, 0.8026], ["O", 0.1966, 0.9993, 0.914], ["Ge", 0.8318, 0.9116, 0.6513], ["O", 0.4838, 0.676, 0.9201], ["N", 0.3362, 0.1611, 0.6318], ["O", 0.8377, 0.6685, 0.6242], ["O", 0.9907, 0.5199, 0.6277], ["O", 0.1655, 0.8511, 0.9641], ["Ge", 0.0785, 0.1444, 0.7604], ["O", 0.6907, 0.8278, 0.6254], ["O", 0.9952, 0.017, 0.6282], ["O", 0.2322, 0.3117, 0.7594], ["Hf", 0.4913, 0.2299, 0.8256], ["N", 0.8268, 0.1787, 0.9646], ["Ge", 0.3813, 0.6089, 0.7642], ["Hf", 0.9789, 0.8496, 0.8087], ["O", 0.82, 0.1695, 0.6246], ["O", 0.6681, 0.8373, 0.9644], ["O", 0.1981, 0.8697, 0.852], ["O", 0.5148, 0.1899, 0.9086], ["Hf", 0.6548, 0.6523, 0.9348], ["O", 0.812, 0.8393, 0.9163], ["O", 0.5689, 0.5337, 0.8295], ["Hf", 0.714, 0.2076, 0.8824], ["Hf", 0.3821, 0.0439, 0.9367], ["Hf", 0.6817, 0.6448, 0.7478], ["O", 0.7442, 0.5174, 0.6735], ["O", 0.4034, 0.2065, 0.786], ["Hf", 0.8307, 0.7499, 0.8734], ["O", 0.1721, 0.765, 0.6725], ["O", 0.2844, 0.5621, 0.679], ["O", 0.8674, 0.6486, 0.8381], ["Ge", 0.3367, 0.5296, 0.6455], ["O", 0.6424, 0.3291, 0.8607], ["N", 0.7692, 0.1435, 0.7895], ["N", 0.9771, 0.0047, 0.9608], ["N", 0.1559, 0.8493, 0.7943], ["O", 0.4389, 0.1108, 0.7336], ["O", 0.4971, 0.0058, 0.6257], ["O", 0.8263, 0.6794, 0.963], ["O", 0.6574, 0.0054, 0.906], ["Hf", 0.0115, 0.8573, 0.9384], ["O", 0.5927, 0.2423, 0.6813], ["Hf", 0.5433, 0.3731, 0.6558], ["O", 0.3811, 0.738, 0.8532], ["O", 0.9768, 0.5423, 0.6959], ["Ge", 0.8741, 0.3485, 0.7795], ["Ge", 0.5079, 0.0056, 0.7153], ["O", 0.4744, 0.5047, 0.7671], ["Hf", 0.675, 0.1279, 0.6554], ["N", 0.926, 0.9218, 0.8465], ["Ge", 0.1736, 0.8541, 0.8885], ["Hf", 0.7683, 0.3907, 0.7058], ["Hf", 0.8032, 0.0123, 0.9402], ["Ge", 0.8377, 0.3406, 0.9473], ["O", 0.1679, 0.3357, 0.966], ["O", 0.657, 0.3171, 0.6263], ["O", 0.7908, 0.6757, 0.7866], ["Hf", 0.2591, 0.9258, 0.7543], ["O", 0.6836, 0.3439, 0.9643], ["O", 0.6288, 0.764, 0.868], ["N", 0.4869, 0.0376, 0.8326], ["O", 0.6138, 0.449, 0.7294], ["O", 0.319, 0.6477, 0.9652], ["O", 0.4751, 0.9749, 0.678], ["Ge", 0.8533, 0.1076, 0.7014], ["Hf", 0.3042, 0.8334, 0.8199], ["O", 0.4291, 0.9214, 0.7812], ["O", 0.1487, 0.8339, 0.6243], ["Hf", 0.9557, 0.6451, 0.6556], ["O", 0.9872, 0.4928, 0.965], ["N", 0.4862, 0.5085, 0.6307], ["Hf", 0.4911, 0.3435, 0.8878], ["N", 0.7426, 0.9848, 0.6719], ["O", 0.1844, 0.3505, 0.63], ["O", 0.6868, 0.3737, 0.8033], ["O", 0.9365, 0.1548, 0.7431], ["O", 0.3441, 0.1621, 0.9647], ["Ge", 0.7243, 0.5408, 0.8148], ["O", 0.6604, 0.5539, 0.8996], ["Hf", 0.7513, 0.965, 0.759], ["O", 0.2119, 0.026, 0.6815], ["O", 0.1738, 0.0627, 0.743], ["O", 0.5623, 0.7515, 0.7532], ["Hf", 0.3134, 0.4837, 0.9412]]}, "structure_after_r2scan": {"lattice_angstrom": [[9.228, 5.328, 0.0], [-9.228, 5.328, 0.0], [0.0, 0.0, 46.38]], "sites_fractional": [["Si", 1.0, 0.5023, 0.5916], ["Si", 0.1654, 0.8324, 0.5896], ["Si", 0.0038, 0.0017, 0.5905], ["Si", 0.1705, 0.3352, 0.5921], ["Si", 0.3338, 0.6669, 0.5899], ["Si", 0.3372, 0.1647, 0.5938], ["Si", 0.501, 0.5029, 0.5924], ["Si", 0.672, 0.8337, 0.5912], ["Si", 0.5014, 0.0001, 0.5896], ["Si", 0.6674, 0.3299, 0.5907], ["Si", 0.8346, 0.6705, 0.5904], ["Si", 0.8349, 0.1668, 0.5902], ["C", 0.167, 0.6666, 0.577], ["C", 0.334, 0.9996, 0.5774], ["C", 0.1711, 0.1688, 0.5789], ["C", 0.3344, 0.5, 0.5774], ["C", 0.5032, 0.8336, 0.5779], ["C", 0.5013, 0.3341, 0.5789], ["C", 0.667, 0.6662, 0.5773], ["C", 0.8368, 0.0012, 0.5772], ["C", 0.668, 0.1661, 0.5764], ["C", 0.8326, 0.5005, 0.578], ["C", 0.001, 0.8348, 0.5765], ["C", 0.0035, 0.3356, 0.5786], ["Si", 0.1664, 0.6663, 0.5365], ["Si", 0.3333, 0.0004, 0.5367], ["Si", 0.1677, 0.1672, 0.5373], ["Si", 0.3333, 0.4995, 0.5367], ["Si", 0.5009, 0.8333, 0.5367], ["Si", 0.4999, 0.3334, 0.5374], ["Si", 0.6664, 0.6661, 0.5367], ["Si", 0.8338, 0.9999, 0.5366], ["Si", 0.6667, 0.1666, 0.5362], ["Si", 0.8329, 0.5001, 0.5369], ["Si", 0.9999, 0.8336, 0.5363], ["Si", 0.0011, 0.334, 0.5371], ["C", 0.1667, 0.5, 0.5231], ["C", 0.3333, 0.8333, 0.5231], ["C", 0.1667, 1.0, 0.5231], ["C", 0.3333, 0.3333, 0.5231], ["C", 0.5, 0.6667, 0.5231], ["C", 0.5, 0.1667, 0.5231], ["C", 0.6667, 0.5, 0.5231], ["C", 0.8333, 0.8333, 0.5231], ["C", 0.6667, 1.0, 0.5231], ["C", 0.8333, 0.3333, 0.5231], ["C", 0.0, 0.6667, 0.5231], ["C", 0.0, 0.1667, 0.5231], ["Si", 0.1667, 0.5, 0.4823], ["Si", 0.3333, 0.8333, 0.4823], ["Si", 0.1667, 1.0, 0.4823], ["Si", 0.3333, 0.3333, 0.4823], ["Si", 0.5, 0.6667, 0.4823], ["Si", 0.5, 0.1667, 0.4823], ["Si", 0.6667, 0.5, 0.4823], ["Si", 0.8333, 0.8333, 0.4823], ["Si", 0.6667, 1.0, 0.4823], ["Si", 0.8333, 0.3333, 0.4823], ["Si", 0.0, 0.6667, 0.4823], ["Si", 0.0, 0.1667, 0.4823], ["C", 0.1667, 0.6667, 0.4687], ["C", 0.3333, 0.0, 0.4687], ["C", 0.1667, 0.1667, 0.4687], ["C", 0.3333, 0.5, 0.4687], ["C", 0.5, 0.8333, 0.4687], ["C", 0.5, 0.3333, 0.4687], ["C", 0.6667, 0.6667, 0.4687], ["C", 0.8333, 0.0, 0.4687], ["C", 0.6667, 0.1667, 0.4687], ["C", 0.8333, 0.5, 0.4687], ["C", 0.0, 0.8333, 0.4687], ["C", 0.0, 0.3333, 0.4687], ["Si", 0.1667, 0.6667, 0.428], ["Si", 0.3333, 0.0, 0.428], ["Si", 0.1667, 0.1667, 0.428], ["Si", 0.3333, 0.5, 0.428], ["Si", 0.5, 0.8333, 0.428], ["Si", 0.5, 0.3333, 0.428], ["Si", 0.6667, 0.6667, 0.428], ["Si", 0.8333, 0.0, 0.428], ["Si", 0.6667, 0.1667, 0.428], ["Si", 0.8333, 0.5, 0.428], ["Si", 0.0, 0.8333, 0.428], ["Si", 0.0, 0.3333, 0.428], ["C", 1.0, 0.5, 0.4145], ["C", 0.1667, 0.8333, 0.4145], ["C", 0.0, 0.0, 0.4145], ["C", 0.1667, 0.3333, 0.4145], ["C", 0.3333, 0.6667, 0.4145], ["C", 0.3333, 0.1667, 0.4145], ["C", 0.5, 0.5, 0.4145], ["C", 0.6667, 0.8333, 0.4145], ["C", 0.5, 1.0, 0.4145], ["C", 0.6667, 0.3333, 0.4145], ["C", 0.8333, 0.6667, 0.4145], ["C", 0.8333, 0.1667, 0.4145], ["Si", 1.0, 0.5, 0.3737], ["Si", 0.1667, 0.8333, 0.3737], ["Si", 0.0, 0.0, 0.3737], ["Si", 0.1667, 0.3333, 0.3737], ["Si", 0.3333, 0.6667, 0.3737], ["Si", 0.3333, 0.1667, 0.3737], ["Si", 0.5, 0.5, 0.3737], ["Si", 0.6667, 0.8333, 0.3737], ["Si", 0.5, 1.0, 0.3737], ["Si", 0.6667, 0.3333, 0.3737], ["Si", 0.8333, 0.6667, 0.3737], ["Si", 0.8333, 0.1667, 0.3737], ["C", 0.1667, 0.6667, 0.3601], ["C", 0.3333, 0.0, 0.3601], ["C", 0.1667, 0.1667, 0.3601], ["C", 0.3333, 0.5, 0.3601], ["C", 0.5, 0.8333, 0.3601], ["C", 0.5, 0.3333, 0.3601], ["C", 0.6667, 0.6667, 0.3601], ["C", 0.8333, 0.0, 0.3601], ["C", 0.6667, 0.1667, 0.3601], ["C", 0.8333, 0.5, 0.3601], ["C", 0.0, 0.8333, 0.3601], ["C", 0.0, 0.3333, 0.3601], ["H", 0.1667, 0.6667, 0.337], ["H", 0.3333, 0.0, 0.337], ["H", 0.1667, 0.1667, 0.337], ["H", 0.3333, 0.5, 0.337], ["H", 0.5, 0.8333, 0.337], ["H", 0.5, 0.3333, 0.337], ["H", 0.6667, 0.6667, 0.337], ["H", 0.8333, 0.0, 0.337], ["H", 0.6667, 0.1667, 0.337], ["H", 0.8333, 0.5, 0.337], ["H", 0.0, 0.8333, 0.337], ["H", 0.0, 0.3333, 0.337], ["Si", 0.9985, 0.4987, 0.9999], ["Si", 0.1675, 0.8352, 0.9996], ["Si", 0.997, 0.0023, 0.9975], ["Si", 0.1632, 0.33, 0.0009], ["Si", 0.3291, 0.6624, 0.9991], ["Si", 0.3333, 0.1648, 0.9994], ["Si", 0.4961, 0.4982, 0.0013], ["Si", 0.6645, 0.833, 0.0003], ["Si", 0.4986, 0.9978, 1.0], ["Si", 0.6678, 0.3331, 0.9994], ["Si", 0.8324, 0.666, 0.9996], ["Si", 0.8311, 0.167, 0.0012], ["C", 0.165, 0.667, 0.0126], ["C", 0.3328, 0.9992, 0.0137], ["C", 0.1656, 0.1641, 0.0128], ["C", 0.331, 0.4979, 0.0142], ["C", 0.4974, 0.8303, 0.0129], ["C", 0.5001, 0.3331, 0.0126], ["C", 0.6653, 0.6657, 0.0129], ["C", 0.8313, 0.999, 0.0135], ["C", 0.6636, 0.166, 0.0139], ["C", 0.8325, 0.5008, 0.0134], ["C", 0.9987, 0.8341, 0.0122], ["C", 0.9991, 0.3334, 0.0142], ["Si", 0.1663, 0.6667, 0.0538], ["Si", 0.3331, 0.9998, 0.0542], ["Si", 0.1661, 0.1655, 0.0538], ["Si", 0.3328, 0.4996, 0.0545], ["Si", 0.4995, 0.8327, 0.054], ["Si", 0.5, 0.3329, 0.054], ["Si", 0.6666, 0.6666, 0.0542], ["Si", 0.8332, 0.9998, 0.0541], ["Si", 0.6658, 0.1665, 0.0543], ["Si", 0.8332, 0.5003, 0.0541], ["Si", 0.9999, 0.8337, 0.0536], ["Si", 0.9999, 0.3335, 0.0545], ["C", 0.1667, 0.5, 0.0677], ["C", 0.3333, 0.8333, 0.0677], ["C", 0.1667, 1.0, 0.0677], ["C", 0.3333, 0.3333, 0.0677], ["C", 0.5, 0.6667, 0.0677], ["C", 0.5, 0.1667, 0.0677], ["C", 0.6667, 0.5, 0.0677], ["C", 0.8333, 0.8333, 0.0677], ["C", 0.6667, 1.0, 0.0677], ["C", 0.8333, 0.3333, 0.0677], ["C", 0.0, 0.6667, 0.0677], ["C", 0.0, 0.1667, 0.0677], ["Si", 0.1667, 0.5, 0.1086], ["Si", 0.3333, 0.8333, 0.1086], ["Si", 0.1667, 1.0, 0.1086], ["Si", 0.3333, 0.3333, 0.1086], ["Si", 0.5, 0.6667, 0.1086], ["Si", 0.5, 0.1667, 0.1086], ["Si", 0.6667, 0.5, 0.1086], ["Si", 0.8333, 0.8333, 0.1086], ["Si", 0.6667, 1.0, 0.1086], ["Si", 0.8333, 0.3333, 0.1086], ["Si", 0.0, 0.6667, 0.1086], ["Si", 0.0, 0.1667, 0.1086], ["C", 0.1667, 0.6667, 0.1222], ["C", 0.3333, 0.0, 0.1222], ["C", 0.1667, 0.1667, 0.1222], ["C", 0.3333, 0.5, 0.1222], ["C", 0.5, 0.8333, 0.1222], ["C", 0.5, 0.3333, 0.1222], ["C", 0.6667, 0.6667, 0.1222], ["C", 0.8333, 0.0, 0.1222], ["C", 0.6667, 0.1667, 0.1222], ["C", 0.8333, 0.5, 0.1222], ["C", 0.0, 0.8333, 0.1222], ["C", 0.0, 0.3333, 0.1222], ["Si", 0.1667, 0.6667, 0.1629], ["Si", 0.3333, 0.0, 0.1629], ["Si", 0.1667, 0.1667, 0.1629], ["Si", 0.3333, 0.5, 0.1629], ["Si", 0.5, 0.8333, 0.1629], ["Si", 0.5, 0.3333, 0.1629], ["Si", 0.6667, 0.6667, 0.1629], ["Si", 0.8333, 0.0, 0.1629], ["Si", 0.6667, 0.1667, 0.1629], ["Si", 0.8333, 0.5, 0.1629], ["Si", 0.0, 0.8333, 0.1629], ["Si", 0.0, 0.3333, 0.1629], ["C", 1.0, 0.5, 0.1763], ["C", 0.1667, 0.8333, 0.1763], ["C", 0.0, 0.0, 0.1763], ["C", 0.1667, 0.3333, 0.1763], ["C", 0.3333, 0.6667, 0.1763], ["C", 0.3333, 0.1667, 0.1763], ["C", 0.5, 0.5, 0.1763], ["C", 0.6667, 0.8333, 0.1763], ["C", 0.5, 1.0, 0.1763], ["C", 0.6667, 0.3333, 0.1763], ["C", 0.8333, 0.6667, 0.1763], ["C", 0.8333, 0.1667, 0.1763], ["Si", 1.0, 0.5, 0.2171], ["Si", 0.1667, 0.8333, 0.2171], ["Si", 0.0, 0.0, 0.2171], ["Si", 0.1667, 0.3333, 0.2171], ["Si", 0.3333, 0.6667, 0.2171], ["Si", 0.3333, 0.1667, 0.2171], ["Si", 0.5, 0.5, 0.2171], ["Si", 0.6667, 0.8333, 0.2171], ["Si", 0.5, 1.0, 0.2171], ["Si", 0.6667, 0.3333, 0.2171], ["Si", 0.8333, 0.6667, 0.2171], ["Si", 0.8333, 0.1667, 0.2171], ["C", 0.1667, 0.6667, 0.2307], ["C", 0.3333, 0.0, 0.2307], ["C", 0.1667, 0.1667, 0.2307], ["C", 0.3333, 0.5, 0.2307], ["C", 0.5, 0.8333, 0.2307], ["C", 0.5, 0.3333, 0.2307], ["C", 0.6667, 0.6667, 0.2307], ["C", 0.8333, 0.0, 0.2307], ["C", 0.6667, 0.1667, 0.2307], ["C", 0.8333, 0.5, 0.2307], ["C", 0.0, 0.8333, 0.2307], ["C", 0.0, 0.3333, 0.2307], ["H", 0.1667, 0.6667, 0.2538], ["H", 0.3333, 0.0, 0.2538], ["H", 0.1667, 0.1667, 0.2538], ["H", 0.3333, 0.5, 0.2538], ["H", 0.5, 0.8333, 0.2538], ["H", 0.5, 0.3333, 0.2538], ["H", 0.6667, 0.6667, 0.2538], ["H", 0.8333, 0.0, 0.2538], ["H", 0.6667, 0.1667, 0.2538], ["H", 0.8333, 0.5, 0.2538], ["H", 0.0, 0.8333, 0.2538], ["H", 0.0, 0.3333, 0.2538], ["N", 0.9917, 0.7342, 0.8992], ["Hf", 0.42, 0.2721, 0.7498], ["Hf", 0.1967, 0.1702, 0.6599], ["N", 0.6681, 0.8751, 0.8101], ["O", 0.3655, 0.6313, 0.8007], ["Hf", 0.5327, 0.6856, 0.8306], ["O", 0.8249, 0.2273, 0.6874], ["N", 0.9888, 0.009, 0.7927], ["O", 0.2617, 0.5557, 0.7417], ["O", 0.3557, 0.375, 0.9101], ["Hf", 0.3185, 0.9487, 0.6537], ["O", 0.3681, 0.3282, 0.6786], ["Hf", 0.8694, 0.0335, 0.8281], ["O", 0.1127, 0.7779, 0.7276], ["O", 0.4906, 0.9915, 0.9648], ["O", 0.3694, 0.8252, 0.7253], ["N", 0.8592, 0.3182, 0.9108], ["O", 0.3301, 0.6594, 0.6253], ["Hf", 0.4954, 0.8071, 0.8912], ["N", 0.6887, 0.0063, 0.7275], ["N", 0.8477, 0.822, 0.7368], ["O", 0.3321, 0.8542, 0.9023], ["O", 0.9492, 0.8003, 0.6724], ["O", 0.3722, 0.2377, 0.8539], ["N", 0.9986, 0.074, 0.6854], ["Hf", 0.027, 0.8968, 0.7107], ["O", 0.8204, 0.345, 0.7454], ["Hf", 0.205, 0.6333, 0.7059], ["O", 0.4923, 0.5048, 0.9646], ["O", 0.8288, 0.1518, 0.8547], ["Ge", 0.6062, 0.0138, 0.8032], ["O", 0.1955, 0.9926, 0.9125], ["Ge", 0.8478, 0.8571, 0.6461], ["O", 0.4834, 0.6665, 0.9198], ["N", 0.3421, 0.1538, 0.6311], ["O", 0.8452, 0.6927, 0.6261], ["O", 0.9918, 0.5131, 0.6265], ["O", 0.1705, 0.8501, 0.9636], ["Ge", 0.0923, 0.1232, 0.7631], ["O", 0.6905, 0.8333, 0.6262], ["O", 0.0076, 0.001, 0.6267], ["O", 0.2434, 0.2924, 0.7602], ["Hf", 0.4988, 0.2171, 0.8263], ["N", 0.8263, 0.1705, 0.9645], ["Ge", 0.3972, 0.5877, 0.7655], ["Hf", 0.0077, 0.8338, 0.8148], ["O", 0.826, 0.1662, 0.625], ["O", 0.6704, 0.833, 0.9639], ["O", 0.1882, 0.8589, 0.8488], ["O", 0.5152, 0.1797, 0.9085], ["Hf", 0.6545, 0.6463, 0.936], ["O", 0.8145, 0.8284, 0.9163], ["O", 0.5906, 0.5308, 0.832], ["Hf", 0.7168, 0.1956, 0.8831], ["Hf", 0.378, 0.037, 0.9373], ["Hf", 0.7001, 0.6232, 0.751], ["O", 0.7586, 0.5097, 0.6723], ["O", 0.4094, 0.1785, 0.7857], ["Hf", 0.8278, 0.7302, 0.8755], ["O", 0.1963, 0.7516, 0.6725], ["O", 0.2909, 0.5473, 0.6788], ["O", 0.8855, 0.6345, 0.8407], ["Ge", 0.3397, 0.5211, 0.6444], ["O", 0.648, 0.3201, 0.8604], ["N", 0.7826, 0.1308, 0.7884], ["N", 0.9788, 0.9982, 0.9603], ["N", 0.1673, 0.8243, 0.7925], ["O", 0.457, 0.0979, 0.7329], ["O", 0.5013, 0.0039, 0.6254], ["O", 0.8282, 0.6732, 0.963], ["O", 0.6575, 0.9949, 0.9057], ["Hf", 0.0121, 0.8484, 0.9386], ["O", 0.5964, 0.2415, 0.6806], ["Hf", 0.5495, 0.3744, 0.6562], ["O", 0.3868, 0.7266, 0.8524], ["O", 0.9881, 0.5247, 0.6947], ["Ge", 0.882, 0.3377, 0.7811], ["Ge", 0.5239, 0.9903, 0.7155], ["O", 0.4886, 0.4812, 0.7681], ["Hf", 0.6775, 0.144, 0.6526], ["N", 0.9293, 0.905, 0.849], ["Ge", 0.1727, 0.8489, 0.887], ["Hf", 0.7764, 0.3812, 0.7062], ["Hf", 0.8091, 0.0089, 0.9401], ["Ge", 0.8381, 0.3329, 0.9476], ["O", 0.168, 0.3298, 0.9657], ["O", 0.6603, 0.3089, 0.6265], ["O", 0.8122, 0.6637, 0.7894], ["Hf", 0.2748, 0.9107, 0.7545], ["O", 0.684, 0.3386, 0.9639], ["O", 0.6326, 0.7586, 0.8688], ["N", 0.4962, 0.026, 0.8325], ["O", 0.6301, 0.4327, 0.7295], ["O", 0.3194, 0.6409, 0.9646], ["O", 0.5059, 0.9739, 0.6774], ["Ge", 0.8517, 0.092, 0.7053], ["Hf", 0.3163, 0.8198, 0.8193], ["O", 0.4438, 0.9079, 0.7812], ["O", 0.1583, 0.8281, 0.625], ["Hf", 0.9781, 0.635, 0.657], ["O", 0.9865, 0.4877, 0.9646], ["N", 0.492, 0.505, 0.6302], ["Hf", 0.4917, 0.3334, 0.8881], ["N", 0.8356, 0.9748, 0.6734], ["O", 0.1895, 0.3438, 0.6292], ["O", 0.6913, 0.3613, 0.8028], ["O", 0.9517, 0.123, 0.7419], ["O", 0.3442, 0.1593, 0.9643], ["Ge", 0.7423, 0.5282, 0.8175], ["O", 0.6599, 0.5427, 0.9009], ["Hf", 0.7634, 0.9386, 0.7618], ["O", 0.225, 0.0209, 0.6815], ["O", 0.1859, 0.0464, 0.7423], ["O", 0.5808, 0.7298, 0.7555], ["Hf", 0.3125, 0.4759, 0.941]]}, "definitions": "The barrier for holes is the channel's valence edge less the insulator's, and that for electrons is the insulator's conduction edge less the channel's. By our own rule, the glass's valence edge passes over one filled level for every 20 anions, which in oxides usually puts it 0.2 to 0.7 eV under the highest, and with nitrogen can put it further. Its conduction edge passes over up to as many empty levels that are spread over fewer than ten atoms.", "run_times": ["r²SCAN and HSE06 on the channel's crystal (8 atoms): 8 s on 16 vCPUs (Intel Xeon).", "melt, quench and vibrations of the glass with PET-MAD, 6 runs (104 atoms): 979 to 2,378 s each on 4 vCPUs (AMD EPYC, Intel Xeon).", "r²SCAN relaxation of the glass in the DFT code, 6 runs (104 atoms): 455 to 1,725 s each on 16 vCPUs (Intel Xeon).", "levels of the glass in the DFT code, once with HSE06 and twice with dielectric-dependent PBE0, 6 runs (104 atoms): 422 to 875 s each on 16 vCPUs (AMD EPYC, Intel Xeon).", "melt and quench of the insulator on the channel with PET-MAD, 10 runs (283 atoms): 790 to 2,731 s each on 16 vCPUs (AMD EPYC, Intel Xeon).", "r²SCAN relaxation of the stack in the DFT code, 10 runs (379 atoms): 293 to 1,492 s each on 16 vCPUs (Intel Xeon)."]}